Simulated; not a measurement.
{"formula": "C24H12Br2O6", "space_group": "P-1", "property": "band gap", "method": {"name": "HSE06, without phonons or spin–orbit coupling, but for the values that name the coupling", "program": "dft", "known_error": "In our tests on crystals of molecules or rare-gas atoms, HSE06's gap was 2 to 4.6 eV narrower than our G₀W₀'s and 3.8 narrower than one measured band gap, though 0.3 above one edge of absorption."}, "notes": ["Coordinates of k are in the reciprocal axes of the conventional cell."], "structure": {"cell": {"a": 6.516, "b": 7.275, "c": 11.81, "alpha": 72.85, "beta": 82.45, "gamma": 65.58}, "sites": [["C", "2i", 0.024, 0.0147, 0.1381], ["C", "2i", 0.1705, 0.2005, 0.4114], ["C", "2i", 0.1501, 0.1489, 0.727], ["C", "2i", 0.1714, 0.8333, 0.8382], ["C", "2i", 0.1477, 0.4851, 0.8746], ["C", "2i", 0.2434, 0.6083, 0.8927], ["C", "2i", 0.2879, 0.9413, 0.7489], ["C", "2i", 0.3537, 0.0522, 0.3758], ["C", "2i", 0.3828, 0.3578, 0.3049], ["C", "2i", 0.4252, 0.4714, 0.9752], ["C", "2i", 0.4226, 0.2769, 0.9984], ["C", "2i", 0.4964, 0.1516, 0.3064], ["H", "2i", 0.0227, 0.1976, 0.4636], ["H", "2i", 0.0069, 0.5173, 0.8225], ["H", "2i", 0.1601, 0.0192, 0.0766], ["H", "2i", 0.1603, 0.2884, 0.6673], ["H", "2i", 0.4178, 0.4951, 0.2643], ["H", "2i", 0.4788, 0.8738, 0.9448], ["O", "2i", 0.0387, 0.8225, 0.2044], ["O", "2i", 0.1868, 0.3891, 0.3682], ["O", "2i", 0.2554, 0.2832, 0.9377], ["Br", "2i", 0.3978, 0.7702, 0.4097]], "relaxed_in": "r²SCAN+rVV10", "starting_structure": "a measured one from the Crystallography Open Database"}, "values": {"band_gap_eV": 4.48, "gap_type": "indirect", "valence_top_at": "Γ", "conduction_bottom_at": "zone-boundary point k = (0.5, 0, 0.5)", "least_direct_gap_eV": 4.55, "least_direct_gap_at": "zone-boundary point k = (0.5, 0, 0.5)", "band_gap_with_spin_orbit_eV": 4.48}, "ground_state": {"method": "r²SCAN+rVV10", "program": "dft", "energy_above_hull_meV_per_atom": 394, "band_gap_eV": 3.67, "magnetic_order": "none"}, "notes_on_the_results": {"notes": ["Spin–orbit coupling doesn't change the gap in r²SCAN on this structure, and so is taken not to change HSE06's."]}, "run_times": {"this_property": ["HSE06 single point with band energies (44 atoms, 18 k-points, bands at 7 k-points): 45 s on 16 vCPUs (Intel Xeon).", "r²SCAN single point, 2 runs (44 atoms): 6 s (24 k-points) and 11 s (90 k-points) on 16 vCPUs (AMD EPYC).", "r²SCAN single point with band energies, 3 runs (44 atoms, 24 k-points): from 8 s (bands at 15 k-points) to 27 s (bands at 112 k-points) on 16 vCPUs (AMD EPYC), summing to 45 s.", "r²SCAN+SOC single point with band energies (44 atoms, 24 k-points, with a search for the band edges over many further k-points): 21 s on 16 vCPUs (AMD EPYC).", "Together these used 34 vCPU-minutes.", "Of these, the runs added for a study of the band edges with spin–orbit coupling (methods run: r²SCAN, r²SCAN+SOC) used 22 vCPU-minutes.", "A calculation may also rest on runs that weren't added for it."]}}